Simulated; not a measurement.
{"formula": "LaOS", "space_group": "I4/mmm", "property": "relaxed structure and formation energy", "method": {"name": "r²SCAN", "program": "dft", "known_error": "On oxides and halides in our tests, it missed measured formation enthalpies by 0.07 eV per atom and volumes by 1% on average. Its competing phases and elements may have used any of our builds. Put on one zero, their energies agreed within 0.13 meV per atom in nine of ten, but about one magnetic run in fifty ended in another state."}, "notes": ["A learned potential took the relaxation's first steps, and DFT finished it. No distortion of lower symmetry was looked for, except any that an order of spins or orbitals brings, so the crystal may be unstable against one.", "The hull is built from a list of measured and predicted phases of these elements, in the same method. Most of those were relaxed by a learned potential and then loosely by DFT, which in a few left the potential's cell as it was.", "The formation energy is relative to double hcp La, O₂ molecules and orthorhombic S₈.", "The gap in r²SCAN is typically 20 to 30% too narrow, by our tests."], "values": {"formation_energy_eV_per_atom": -2.862, "energy_above_hull_meV_per_atom": 38, "cohesive_energy_eV_per_atom": 6.1, "band_gap_eV": 2.2, "gap_is_direct": true, "least_direct_gap_eV": 2.2, "density_g_per_cm3": 5.02, "volume_Å3_per_atom": 20.62, "magnetic_order": "none", "dimensions_of_bonding": 3, "is_polar": false, "nearest_neighbours_Å": {"S–S": 2.1, "La–O": 2.38}, "neighbours": {"La": "4 O at 2.38 Å and 4 S at 3.22 Å [1 more S at 3.97 Å]", "O": "4 La at 2.38 Å", "S": "1 S at 2.10 Å and 4 La at 3.22 Å"}, "shortest_distances_of_other_pairs_Å": {"La–La": 3.81}, "lowest_mixture_of_other_formulas": [{"formula": "La2O2S", "space_group": "P-3m1", "share_of_atoms": 0.417, "formation_energy_eV_per_atom": -3.46, "structure_is_from": "the Materials Project"}, {"formula": "LaS2", "space_group": "Pnma", "share_of_atoms": 0.333, "formation_energy_eV_per_atom": -2.15, "structure_is_from": "the Materials Project"}, {"formula": "La2O2(SO4)", "space_group": "C2/c", "share_of_atoms": 0.25, "formation_energy_eV_per_atom": -2.959, "structure_is_from": "the Materials Project"}], "energy_above_that_mixture_meV_per_atom": 36}, "measured": ["Measured on LaSO (Cmce): optical gap 2.56 eV (the onset of absorption within the sulphur pairs, at an unstated temperature, by diffuse reflectance, on a powder).", "Measured on LaSO (Cmce): volume 19.43 Å³/atom (diffraction)."], "structure": {"cell": {"a": 4.055, "c": 15.046}, "sites": [["La", "4e", 0, 0, 0.1666], ["O", "4d", 0, 0.5, 0.25], ["S", "4e", 0, 0, 0.4302]], "relaxed_in": "r²SCAN", "before_relaxation": {"source": "a calculated one from the Alexandria database", "space_group": "I4/mmm", "cell": {"a": 4.062, "c": 15.087}, "sites": [["La", "4e", 0, 0, 0.1667], ["O", "4d", 0, 0.5, 0.25], ["S", "4e", 0, 0, 0.4303]]}}, "notes_on_the_results": {"notes": ["Through its 4 O and 4 S, La shares faces with 4 La, edges with 4 La, and corners with 4 La.", "The crystal lies 38 meV per atom above another structure of this formula, one from the Materials Project in space group Cmce. That structure has a formation energy of −2.900 eV per atom and 19.6 Å³ per atom, and is listed with 24 atoms in its primitive cell. On its own mesh of k-points, that structure's gap is 1.9 eV in r²SCAN.", "No moments survive from a start with parallel spins.", "The band gap is direct, at the zone-boundary point k = (0, 0, 1). Here k is in the reciprocal axes of the conventional cell."]}, "run_times": {"relaxation_and_ground_state": ["The learned potential PET-MAD, first guess at the structure, which DFT may not use (6 atoms): 12 s on 4 vCPUs (AMD EPYC).", "r²SCAN single point, 2 runs (6 atoms): 7 s (64 k-points, spin-polarised) and 9 s (400 k-points) on 4 vCPUs (AMD EPYC).", "r²SCAN relaxation (6 atoms, 64 k-points, 6 steps): 9 s on 4 vCPUs (AMD EPYC).", "r²SCAN single point with band energies, 2 runs (6 atoms, 64 k-points): 4 s (bands at 3 k-points) and 8 s (bands at 54 k-points) on 4 vCPUs (AMD EPYC).", "Together these used 3.3 vCPU-minutes."]}}